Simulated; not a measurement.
{"material": "amorphous La₀.₉Hf₀.₁O₁.₅₅ on SiGe", "family": "amorphous insulators on silicon, germanium and other cubic channels", "design": {"channel": "SiGe", "host": "La", "guest": "Hf", "share": 0.1, "nitrogen": 0}, "what": "one cell of amorphous La₀.₉Hf₀.₁O₁.₅₅", "formula": "Hf4La32O56", "method": "Quenched from the melt with the learned potential PET-MAD, which also gave the vibrations, and relaxed with its cell in r²SCAN (our DFT code). The gap with vibrations is from one snapshot, so its difference from the gap at rest is noisy. A gap is at Γ. It passes over one filled level for every 20 anions, and up to as many empty ones that are spread over fewer than ten atoms. The optical permittivity is from r²SCAN in VASP.", "check_against_measurements": {"summary": "This method failed its check, against internal photoemission from one group on 12 channels and photoemission from seven groups on silicon. Between channels, a change in the insulator's conduction edge over the channel's valence edge was 0.68 eV off (root mean square), where 0.5 was allowed and predicting no change gives 0.70. A change of insulator was 0.69 eV off for electrons, against 0.64, and 0.87 for holes, against 0.92. Without silica, both were about twice as far off as predicting no change. Against internal photoemission, the conduction edges of insulators other than silica lay 0.5 eV too low on silicon, on average, and 0.5 eV too high on germanium. Barriers for holes were 0.7 eV too high on average, and Al₂O₃'s and HfO₂'s on silicon 0.9 to 2.3 eV too high. Nine of the alloy channels weren't compared, SiGe among them. The channel's gap, which the barrier for electrons subtracts, is unchecked, as are the density, the permittivity and the bonds.", "properties": {}}, "caveats": ["By our own rule, a cell is partly crystallised if its cations' strongest Bragg peak is over half a perfect crystal's. Glassy ones have 0.15 to 0.4 of it, and some lie between.", "The hybrid's gaps of these glasses can miss those of real films by about 2 eV either way. Silica's is 9.9 eV against a measured 8.9 (Afanas'ev and Stesmans, 2000)."], "quench_ps": 13.8, "partly_crystallised": false, "density_g_cm3": 6.348, "optical_permittivity_zz": 4.192, "gap_ev": {"r2scan": 3.709, "hse06": 4.703, "dielectric_dependent_pbe0": 5.344, "dielectric_dependent_pbe0_with_vibrations": 5.083}, "cations": {"Hf": {"anions_around": 5.5, "median_bond_angstrom": 2.079}, "La": {"anions_around": 6.344, "median_bond_angstrom": 2.469}}, "largest_force_left_ev_angstrom": 0.038, "structure_from_learned_potential": {"lattice_angstrom": [[11.684, 0.0, 0.0], [0.0, 11.684, 0.0], [0.0, 0.0, 11.684]], "sites_fractional": [["La", 0.3075, 0.6146, 0.9658], ["O", 0.9973, 0.1217, 0.5458], ["O", 0.3454, 0.7243, 0.757], ["Hf", 0.8746, 0.9739, 0.9363], ["La", 0.5266, 0.0256, 0.4186], ["O", 0.1528, 0.2395, 0.2253], ["La", 0.6194, 0.7467, 0.8937], ["O", 0.6423, 0.2844, 0.0109], ["O", 0.9575, 0.1267, 0.9489], ["O", 0.9494, 0.8765, 0.0647], ["O", 0.6741, 0.17, 0.3836], ["La", 0.6728, 0.1671, 0.6997], ["O", 0.9235, 0.5306, 0.48], ["O", 0.4723, 0.8995, 0.9299], ["La", 0.0482, 0.1324, 0.7501], ["La", 0.1225, 0.7494, 0.7069], ["O", 0.6159, 0.8834, 0.3186], ["La", 0.6142, 0.2341, 0.2026], ["Hf", 0.8389, 0.1556, 0.455], ["O", 0.4612, 0.2904, 0.3144], ["O", 0.502, 0.6567, 0.2448], ["La", 0.1286, 0.5888, 0.4316], ["O", 0.4925, 0.0699, 0.1573], ["O", 0.1973, 0.017, 0.0839], ["O", 0.5144, 0.0799, 0.6072], ["O", 0.1379, 0.7623, 0.9028], ["O", 0.5059, 0.1816, 0.8285], ["Hf", 0.3089, 0.8162, 0.439], ["La", 0.8026, 0.8699, 0.6758], ["La", 0.0399, 0.9408, 0.4537], ["La", 0.1214, 0.8421, 0.1787], ["La", 0.3976, 0.4889, 0.3], ["O", 0.762, 0.6501, 0.3081], ["O", 0.9708, 0.9511, 0.7814], ["La", 0.3841, 0.5561, 0.6411], ["O", 0.879, 0.0459, 0.3272], ["O", 0.2976, 0.148, 0.4599], ["La", 0.1354, 0.2578, 0.4516], ["La", 0.9934, 0.1342, 0.1744], ["La", 0.8462, 0.4552, 0.6671], ["O", 0.2151, 0.4324, 0.3657], ["O", 0.9531, 0.3301, 0.7799], ["O", 0.7646, 0.0326, 0.0691], ["La", 0.299, 0.11, 0.2436], ["O", 0.4672, 0.8495, 0.5126], ["O", 0.1146, 0.519, 0.9704], ["O", 0.3635, 0.9229, 0.3144], ["O", 0.7706, 0.2959, 0.556], ["O", 0.4779, 0.3545, 0.6488], ["La", 0.4741, 0.8433, 0.1595], ["La", 0.6549, 0.5765, 0.1323], ["La", 0.8374, 0.3304, 0.9561], ["O", 0.8134, 0.8015, 0.8748], ["O", 0.8138, 0.529, 0.0124], ["O", 0.9421, 0.2718, 0.3699], ["O", 0.7511, 0.7218, 0.5399], ["O", 0.6087, 0.8214, 0.7163], ["La", 0.5249, 0.3826, 0.8669], ["La", 0.9537, 0.664, 0.952], ["La", 0.8674, 0.4375, 0.294], ["La", 0.7875, 0.8866, 0.2144], ["O", 0.6566, 0.7788, 0.0878], ["O", 0.3159, 0.4906, 0.1237], ["O", 0.5298, 0.5752, 0.9592], ["O", 0.5275, 0.5249, 0.4835], ["O", 0.1713, 0.2815, 0.6547], ["O", 0.3315, 0.4646, 0.8197], ["O", 0.9782, 0.7747, 0.5595], ["O", 0.9372, 0.8146, 0.3286], ["O", 0.9741, 0.5892, 0.7686], ["O", 0.7368, 0.0322, 0.8321], ["La", 0.2575, 0.9275, 0.9323], ["La", 0.5887, 0.7052, 0.425], ["Hf", 0.8762, 0.6918, 0.4344], ["La", 0.1289, 0.4252, 0.1507], ["O", 0.9335, 0.3256, 0.1308], ["O", 0.7078, 0.3737, 0.7857], ["O", 0.2967, 0.7812, 0.0877], ["O", 0.2251, 0.8738, 0.5732], ["O", 0.1627, 0.774, 0.359], ["O", 0.335, 0.6473, 0.4515], ["La", 0.4318, 0.8967, 0.7007], ["La", 0.5846, 0.0671, 0.9703], ["O", 0.2444, 0.053, 0.7742], ["La", 0.128, 0.4411, 0.7821], ["O", 0.1186, 0.0103, 0.2937], ["La", 0.5827, 0.3431, 0.4776], ["La", 0.3527, 0.192, 0.6663], ["O", 0.6651, 0.4182, 0.2662], ["O", 0.1843, 0.5659, 0.6318], ["O", 0.023, 0.5574, 0.2561], ["O", 0.7711, 0.0413, 0.5727]]}, "structure_after_r2scan": {"lattice_angstrom": [[11.88, 0.011, -0.047], [0.011, 11.346, -0.186], [-0.047, -0.186, 11.755]], "sites_fractional": [["La", 0.3194, 0.6321, 0.9549], ["O", 0.9715, 0.1116, 0.5572], ["O", 0.4725, 0.6708, 0.7285], ["Hf", 0.885, 0.9829, 0.9448], ["La", 0.5538, 0.0039, 0.4366], ["O", 0.1648, 0.27, 0.2283], ["La", 0.6179, 0.7183, 0.8792], ["O", 0.6361, 0.3286, 0.0268], ["O", 0.9715, 0.134, 0.9634], ["O", 0.9568, 0.8726, 0.065], ["O", 0.6747, 0.1536, 0.3634], ["La", 0.6522, 0.1686, 0.6964], ["O", 0.9279, 0.5318, 0.4871], ["O", 0.4782, 0.8509, 0.9424], ["La", 0.0409, 0.1433, 0.756], ["La", 0.109, 0.7876, 0.7165], ["O", 0.6239, 0.8619, 0.3133], ["La", 0.6131, 0.2092, 0.1798], ["Hf", 0.8308, 0.1484, 0.452], ["O", 0.4557, 0.2768, 0.2867], ["O", 0.5001, 0.6329, 0.2392], ["La", 0.1263, 0.6013, 0.4353], ["O", 0.4748, 0.0522, 0.112], ["O", 0.1864, 0.0314, 0.095], ["O", 0.4944, 0.0721, 0.6107], ["O", 0.2593, 0.808, 0.8368], ["O", 0.5037, 0.1628, 0.8463], ["Hf", 0.3123, 0.8272, 0.4389], ["La", 0.7986, 0.8858, 0.6851], ["La", 0.0328, 0.94, 0.4457], ["La", 0.1327, 0.8534, 0.1749], ["La", 0.3715, 0.4788, 0.2913], ["O", 0.7587, 0.6298, 0.3273], ["O", 0.9785, 0.9416, 0.7949], ["La", 0.374, 0.5287, 0.6203], ["O", 0.883, 0.0308, 0.327], ["O", 0.2959, 0.1651, 0.4644], ["La", 0.1297, 0.2637, 0.4525], ["La", 0.0048, 0.1435, 0.1834], ["La", 0.8325, 0.4522, 0.6729], ["O", 0.2352, 0.438, 0.437], ["O", 0.9486, 0.3396, 0.789], ["O", 0.7644, 0.0336, 0.0705], ["La", 0.3087, 0.1228, 0.2552], ["O", 0.4702, 0.8349, 0.5176], ["O", 0.1128, 0.5749, 0.9532], ["O", 0.3791, 0.9298, 0.3198], ["O", 0.7578, 0.2923, 0.5492], ["O", 0.4837, 0.338, 0.6491], ["La", 0.4825, 0.8285, 0.1577], ["La", 0.6464, 0.5428, 0.1269], ["La", 0.8261, 0.3115, 0.952], ["O", 0.8014, 0.8226, 0.8819], ["O", 0.8113, 0.5271, 0.0039], ["O", 0.9363, 0.262, 0.369], ["O", 0.7347, 0.7157, 0.5625], ["O", 0.6131, 0.8995, 0.7625], ["La", 0.5118, 0.3774, 0.8668], ["La", 0.9268, 0.6679, 0.9503], ["La", 0.8682, 0.4347, 0.2971], ["La", 0.7928, 0.8668, 0.2127], ["O", 0.6634, 0.7539, 0.0823], ["O", 0.2952, 0.5026, 0.114], ["O", 0.5192, 0.5636, 0.9669], ["O", 0.5053, 0.5015, 0.4624], ["O", 0.1559, 0.2876, 0.655], ["O", 0.3192, 0.4611, 0.8135], ["O", 0.9613, 0.7924, 0.5696], ["O", 0.9305, 0.7922, 0.3383], ["O", 0.9497, 0.6033, 0.7659], ["O", 0.7732, 0.0812, 0.8339], ["La", 0.2978, 0.9806, 0.9516], ["La", 0.5807, 0.682, 0.4225], ["Hf", 0.8619, 0.6894, 0.4572], ["La", 0.1157, 0.433, 0.1125], ["O", 0.9297, 0.3295, 0.1275], ["O", 0.6995, 0.3705, 0.7888], ["O", 0.2908, 0.7967, 0.0872], ["O", 0.2297, 0.8775, 0.5792], ["O", 0.1643, 0.7913, 0.358], ["O", 0.3331, 0.6554, 0.4342], ["La", 0.4273, 0.8672, 0.7088], ["La", 0.6015, 0.0198, 0.9421], ["O", 0.2285, 0.0808, 0.7936], ["La", 0.1187, 0.4655, 0.7713], ["O", 0.126, 0.0402, 0.3119], ["La", 0.5752, 0.3232, 0.4551], ["La", 0.3395, 0.1882, 0.6623], ["O", 0.6742, 0.39, 0.2722], ["O", 0.1785, 0.6016, 0.6412], ["O", 0.045, 0.5359, 0.2591], ["O", 0.7375, 0.0337, 0.5562]]}, "run_times": ["r²SCAN and HSE06 on the channel's crystal in our DFT code (8 atoms): 40 s on 16 vCPUs (AMD EPYC).", "melt, quench and vibrations of the glass with PET-MAD, 6 runs (92 atoms): 702 to 2,034 s each on 4 vCPUs (AMD EPYC, Intel Xeon).", "r²SCAN relaxation of the glass in our DFT code, 6 runs (92 atoms): 170 to 773 s each on 16 vCPUs (AMD EPYC, Intel Xeon).", "levels of the glass in our DFT code, once with HSE06 and twice with dielectric-dependent PBE0, 6 runs (92 atoms): 469 to 843 s each on 16 vCPUs (AMD EPYC, Intel Xeon).", "melt and quench of the insulator on the channel with PET-MAD, 10 runs (206 atoms): 368 to 1,151 s each on 16 vCPUs (AMD EPYC, Intel Xeon).", "r²SCAN relaxation of the stack in our DFT code, 10 runs (206 atoms): 172 to 682 s each on 16 vCPUs (AMD EPYC, Intel Xeon)."]}